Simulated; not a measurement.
{"formula": "Pd2SbTe3", "space_group": "P-3m1", "property": "optical response and colour of a metal", "method": {"name": "r²SCAN", "program": "dft", "known_error": "In our tests on 21 metals, its reflectance near 633 nm missed the measured one by 4 percentage points in the median, but by 19 to 28 in copper, TiN and AuAl₂, and in an earlier test by 38 in VN."}, "notes": ["The spectrum is that of independent particles, without local fields or spin–orbit coupling. The free electrons' damping isn't calculated, but taken as 0.1 eV. The transitions between bands are smeared by 0.1 eV, and their lifetimes, which would smooth peaks and dips, are left out.", "A reflectance is a flat surface's at normal incidence, and the colour is that of its mirror reflection in daylight. They and ε are means over polarisations. The film is free-standing and has that mean ε, and the sunlight is AM1.5G. The sphere is far smaller than the wavelength, and a value for a range is a mean over photon energy.", "The lowest plasmon is taken as the first energy at which ε₁ rises through zero with an ε₂ under 2, or under 5 if that zero is sharp. The strongest peak of energy loss can lie far higher. Over 8 eV ε₁ often grazes zero, so the plasmon can be many eV wide, and another zero could have counted. Its energy hasn't been tested against measurement."], "structure": {"cell": {"a": 8.134, "c": 5.164}, "sites": [["Pd", "1a", 0, 0, 0], ["Pd", "3e", 0.5, 0, 0], ["Sb", "2d", "1/3", "2/3", 0.2816], ["Te", "6i", 0.1716, 0.8284, 0.7393]], "relaxed_in": "r²SCAN", "starting_structure": "a calculated one from the Alexandria database"}, "values": {"unscreened_plasma_energy_of_free_electrons_eV": 4.8, "least_unscreened_plasma_energy_over_polarisations_eV": 4.31, "polarisation_of_plasmon_and_onset": "across c", "lowest_plasmon_eV": 17.55, "interband_onset_eV": null, "reflectance_percent": {"450 nm": 71, "550 nm": 70, "633 nm": 71, "650 nm": 71}, "permittivity_at_633_nm": {"ε1": -16, "ε2": 21}, "interband_ε2": {"0.5 eV": 115, "0.75 eV": 68, "1 eV": 53, "1.25 eV": 37, "1.5 eV": 29, "2 eV": 20, "3 eV": 7.7, "5 eV": 3.5}, "plasmonic_quality_−ε1/ε2_at_633_nm": 0.74, "colour_CIELAB": {"L*": 87, "a*": 1, "b*": -1, "C*": 1}, "sunlight_absorbed_by_an_opaque_piece_percent": 26, "daylight_through_a_10_nm_film_percent": 21, "width_of_hyperbolic_range_eV": 0.0, "absorption_of_a_small_sphere_in_water_um2_per_um3": {"400 to 700 nm": 14, "700 to 1350 nm": 3.3}, "mean_interband_ε2_from_800_to_2500_nm": 55}, "ground_state": {"method": "r²SCAN", "program": "dft", "energy_above_hull_meV_per_atom": 40, "magnetic_order": "none"}, "notes_on_the_results": {"notes": ["The free electrons' plasma energy is 4.80 eV (5.0 across c and 4.3 along c). The plasmon is given for light polarised across c, where the crystal conducts best. That polarisation's ε₁ first rises through zero at 5.42 eV, but with an ε₂ of 3.3 that is too damped to count as a plasmon. With such a loss a zero counts only if its width is under a fifth of its energy, and this one's width is 3.07 eV. The lowest zero that is sharp, or has little loss, is the plasmon at 17.55 eV.", "Up to 8 eV, the mean ε₂ of the transitions between bands has a local peak of 4.8 at 6.6 eV. For light polarised across c, the ε₂ of the transitions between bands is already over 1 at 0.3 eV, the lowest energy that is looked at, so no onset is given. A clear window, in which it stays under 1 just above the plasmon, is looked for only where the plasmon lies under 5 eV.", "At 633 nm, depending on the polarisation, it reflects 73% across c and 67% along c, a contrast of 6 points.", "Between 0.5 and 5 eV, a small sphere of it in water absorbs with its most prominent peak at 4.52 eV, where its cross-section for each volume is 125 μm² per μm³ and ε is −2.2 + 3.0i for the polarisation that absorbs most. The sphere's plasmon needs ε₁ near −3.5 and a small ε₂.", "From 5.43 eV to 6.99 eV, ε₁ is negative for one polarisation and positive for another. But to count as hyperbolic it has to be larger in size than ε₂ in both, and no such range is 0.05 eV wide. Within that stretch it comes nearest at 5.76 eV, where ε is 1.1 + 3.7i across c and −1.4 + 3.7i along c."]}, "run_times": {"this_property": ["r²SCAN single point with independent-particle optics (12 atoms, 243 k-points, 203 bands, k·p interpolation between the k-points): 3.0 min on 4 vCPUs (AMD EPYC)."]}}